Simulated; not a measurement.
{"formula": "Mg3Pd12Cu", "space_group": "P4/mmm", "property": "Bader charges", "method": {"name": "r²SCAN, with Bader's analysis of the density", "program": "our DFT code", "known_error": "In our tests on over 100 crystals, our DFT code's and VASP's mean charges of an element differed by 0.01 e in the median, and by about 0.3 e at most, in perchlorates, where our DFT code's match a calculation with all the electrons."}, "notes": ["Sites are numbered by element in the order of the structure's list, and are given only where an element's atoms differ by 0.05 e or more.", "A Bader charge is not an oxidation state: in a salt it's usually smaller, and in an alloy it also counts how the atoms share the space.", "Our own script averages the atoms' charges, and gives any maximum of the density on a bond between two like atoms of a non-metal or metalloid to those atoms.", "Electrons between the atoms, as in an electride, count as an atom's unless the density has a maximum there."], "values": {"mean_charges_e": {"Mg": 1.62, "Pd": -0.43, "Cu": 0.32}, "charges_of_unlike_sites_e": {"Pd1": -0.56, "Pd2": -0.12, "Pd3": -0.54, "Pd4": -0.53, "Pd5": -0.33}, "mean_basin_volumes_Å3": {"Mg": 5.3, "Pd": 17.6, "Cu": 11.3}}, "structure": {"cell": {"a": 3.906, "c": 15.645}, "sites": [["Mg", "1a", 0, 0, 0], ["Mg", "2g", 0, 0, 0.2534], ["Pd", "1c", 0.5, 0.5, 0], ["Pd", "1d", 0.5, 0.5, 0.5], ["Pd", "2h", 0.5, 0.5, 0.2537], ["Pd", "4i", 0, 0.5, 0.1269], ["Pd", "4i", 0, 0.5, 0.3801], ["Cu", "1b", 0, 0, 0.5]], "relaxed_in": "r²SCAN", "starting_structure": "a calculated one from the Alexandria database"}, "ground_state": {"method": "r²SCAN", "program": "our DFT code", "energy_above_hull_meV_per_atom": 14, "magnetic_order": "none"}, "run_times": {"this_property": ["Our DFT code, r²SCAN single point with Bader charges (16 atoms, 864 k-points): 32 s on 16 vCPUs (Intel Xeon)."]}}